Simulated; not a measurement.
{"formula": "NiRh4Ir4", "space_group": "I4/mmm", "property": "orbital make-up of the electronic states", "method": {"name": "r²SCAN, with Löwdin's projections of the states", "program": "our DFT code", "known_error": "In our tests on 61 crystals, our DFT code and VASP agreed within 0.05 eV on a centre and 1 point on a share nine times in ten, but another choice of orbitals often changes a share by 10 to 60% of itself, and typically moves a centre by 0.1 eV, or by 0.3 for an early metal's d and 0.7 for a metal's p."}, "notes": ["Our DFT code projects the states on free atoms' orbitals, made orthogonal by Löwdin's method, and our own script averages over energy, so counts and shares are approximate.", "A shell's centre is the mean energy of the middle 80% of its filled states, over all its element's atoms, and its marks are the means around their 10% and 90% points. Its count includes its share of the bonds, so a formally empty shell has one too.", "Energies are from the Fermi level, and states are counted down to −12 eV. A shell may have gaps between its marks, so its centre is a mean and needn't be a level. Weight in a distant band can pull a mark far out, and the centre too.", "Densities of states are of both spins, and are converged to about 5%, except beside narrow peaks and in dips. Those at the Fermi level are averaged over about 0.1 eV, so beside a steep edge they take in its tail.", "The rest of the states lies in shells that aren't named, such as most elements' outer s, or in no orbital, as between the atoms. Most metals' empty p shells aren't projected on, so their neighbours' counts and shares take in part of that weight.", "These states are calculated without spin–orbit coupling, which would split Ir 5d."], "caution": "The crystal's structure or ground state is in some doubt; see the notes after the results.", "values": {"filled_shells": {"Ni 3d": {"electrons_per_atom": 8.7, "centre_eV": -2.14, "lower_mark_eV": -4.3, "upper_mark_eV": -0.7}, "Rh 4d": {"electrons_per_atom": 8.2, "centre_eV": -3.27, "lower_mark_eV": -6.1, "upper_mark_eV": -0.8}, "Ir 5d": {"electrons_per_atom": 7.8, "centre_eV": -3.89, "lower_mark_eV": -6.4, "upper_mark_eV": -0.9}}, "states_at_the_fermi_level_per_eV_per_atom": 1.18, "mean_states_per_eV_per_atom_in_ranges_from_the_fermi_level": {"−1.5 to 0 eV": 1.15, "−0.3 to 0 eV": 1.04, "0 to 0.3 eV": 1.29, "0 to 1.5 eV": 1.03}, "shares_at_the_fermi_level_percent": {"Rh 4d": 44, "Ir 5d": 41, "Ni 3d": 10, "the rest": 5}, "states_at_the_fermi_level_per_eV_per_atom_of_its_element": {"Ni 3d": 1.1, "Rh 4d": 1.16, "Ir 5d": 1.08}}, "structure": {"cell": {"a": 8.046, "c": 3.786}, "sites": [["Ni", "2a", 0, 0, 0], ["Rh", "8i", 0.3301, 0, 0], ["Ir", "8h", 0.334, 0.334, 0]], "relaxed_in": "r²SCAN", "starting_structure": "a calculated one from the Alexandria database"}, "ground_state": {"method": "r²SCAN", "program": "our DFT code", "energy_above_hull_meV_per_atom": 20, "magnetic_order": "antiferromagnetic", "kind_of_order_is_decided_in_this_method": false}, "notes_on_the_results": {"notes": ["Within 1.5 eV of the Fermi level the density of states, per eV and atom and averaged over about 0.1 eV, is highest (1.54) at the lower end of that range. Within 1.5 eV of the Fermi level it is lowest (0.26) at the upper end of that range.", "The remaining notes are on the crystal's structure and ground state.", "The magnetic order is undecided, since the lowest states are too close to rank with confidence. DFT often gives a metal weak moments that the real one lacks, so this one's may not be real."]}, "run_times": {"this_property": ["Our DFT code, r²SCAN single point with density of states, 2 runs (18 atoms, 1,088-point k-mesh for the density of states, spin-polarised): 74 s (686 k-points) and 91 s (225 k-points) on 16 vCPUs (AMD EPYC)."]}}